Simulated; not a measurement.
{"formula": "Sc2CrMn3", "space_group": "C2", "property": "magnetic moments under pressure", "method": {"name": "r²SCAN, from cells of slightly less and more volume with the shape and atoms relaxed, at 0 K", "program": "dft", "known_error": "In our tests of r²SCAN on three strongly magnetic metals, the net moment's fall with pressure was within 12% of the measured one in two of them, but three times too small in YFe₂, and in 29 crystals whose d ln m/d ln V was 1 or more, another meta-GGA found no magnetic order in half, and typically differed by a factor of two in the rest."}, "notes": ["r²SCAN can give V, Cr or Mn moments that are too large, or that the real metal lacks, and may then make it far too soft. In one test, on ten metals in which a third or more of the atoms were of those elements and had at least 1 μB, three bulk moduli were 24 to 43% below the measured ones, and the rest within 18%.", "The remaining notes are on the crystal's structure and ground state.", "r²SCAN puts the magnetic metals Cr, Fe and Co too low in energy beside many of their compounds, so one that has been made can seem unstable, most of all where that element is among its competing phases.", "A non-collinear magnetic order, of which none was calculated, may be lower.", "r²SCAN can give a metal moments that are too large, or that the real one lacks, and can choose the wrong order.", "r²SCAN's large moments on Mn made several metals' volumes over 5% too large in our tests."], "values": {"log_moment_slope_with_log_volume": 0.88, "hydrostatic_bulk_modulus_GPa": 62.8}, "structure": {"cell": {"a": 9.231, "b": 5.268, "c": 5.281, "beta": 124.8}, "sites": [["Sc", "4c", 0.1254, 0, 0.8724], ["Cr", "2a", 0, 0.4747, 0], ["Mn", "2b", 0, 0.5113, 0.5], ["Mn", "4c", 0.2468, 0.245, 0.4779]], "relaxed_in": "r²SCAN", "starting_structure": "a calculated one from the Alexandria database"}, "ground_state": {"method": "r²SCAN", "program": "dft", "energy_above_hull_meV_per_atom": 18, "magnetic_order": "antiferromagnetic"}, "notes_on_the_results": {"notes": ["With 2% less and more volume (steps of 0.02 in ln V), and the shape and atoms relaxed, in the same magnetic order, the pressure changes by +1.29 and −1.22 GPa, which is a bulk modulus of 62.8 GPa. Each 1% of volume changes a by 0.30%, b by 0.34% and c by 0.37%, and the angles too.", "The integral of the spin density's size, which is 2.70 μB per atom, changes by −1.80% when squeezed and by +1.71% when stretched, so d ln m/d ln V is 0.88.", "The remaining notes are on the crystal's structure and ground state.", "The crystal's relaxation began in space group R-3m with 6 atoms in the primitive cell, and didn't keep that symmetry."]}, "run_times": {"this_property": ["r²SCAN relaxation in a fixed cell, 7 runs (12 atoms, 420 k-points, spin-polarised): from 41 s (1 step) to 2.0 min (5 steps) on 16 vCPUs (AMD EPYC), summing to 9.6 min."]}}